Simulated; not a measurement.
{"material": "amorphous Si₀.₈Er₀.₂O₁.₉ on GaN", "family": "amorphous insulators on GaN and silicon carbide", "design": {"channel": "GaN", "host": "Si", "guest": "Er", "share": 0.2, "nitrogen": 0}, "what": "one cell of amorphous Si₀.₈Er₀.₂O₁.₉", "formula": "Er8O76Si32", "method": "Quenched from the melt with the learned potential PET-MAD, which also gave the vibrations, and relaxed with its cell in r²SCAN (our DFT code). The gap with vibrations is from one snapshot, so its difference from the gap at rest is noisy. A gap is at Γ. It passes over one filled level for every 20 anions, and up to as many empty ones that are spread over fewer than ten atoms. The optical permittivity is from r²SCAN in VASP.", "check_against_measurements": {"summary": "Barriers for holes were compared with 18 photoemission values from three groups, mostly of simple oxides on GaN. A change of insulator within one group's values was 0.63 eV off, against 1.03 eV for predicting no change, but among the metal oxides alone it was hardly better than predicting no change. Barriers for electrons failed the same check (1.6 eV off, no better than no change), and oxynitrides, the interface's own dipole and the other properties are unchecked.", "properties": {"barrier for holes": {"bar": "missed, with an error in a change of 0.63 eV, where 0.5 was allowed and predicting no change gives 1.03", "least_change_taken_as_resolved": "0.65 eV"}}, "failed": {"barrier for electrons": "an error in a change of 1.63 eV, against a bar of 0.50 and 1.60 for predicting no change"}}, "known_limit": "Against 12 measured cases on GaN and SiC, ten of this method's conduction edges were within about 0.8 eV, as often high as low. MgO's was about 3 eV too low, and that of an oxide of Al and Ti 1.5 eV too high. So a change in the barrier for electrons between insulators was no better than predicting none. Where our DFT code holds a lanthanide's 4f shell in the core, it uses pslibrary's PAW files with an added f projector. That projector was set by agreement with VASP, so a repeat in VASP isn't wholly independent.", "caveats": ["The learned potential treated Er as Y. DFT has Er with its 4f shell in the core, so the edges leave out any 4f levels.", "By our own rule, a cell is partly crystallised if its cations' strongest Bragg peak is over half a perfect crystal's. Glassy ones have 0.15 to 0.4 of it, and some lie between.", "The hybrid's gaps of these glasses can miss those of real films by about 2 eV either way. Silica's is 9.9 eV against a measured 8.9 (Afanas'ev and Stesmans, 2000), and MgO's barriers on GaN are 2.3 eV for holes and 0.1 for electrons, against a measured 1.2 and 2.8 (Supardan and colleagues, 2019)."], "quench_ps": 13.8, "partly_crystallised": false, "density_g_cm3": 3.305, "optical_permittivity_zz": 2.326, "gap_ev": {"r2scan": 5.484, "hse06": 6.528, "dielectric_dependent_pbe0": 9.073, "dielectric_dependent_pbe0_with_vibrations": 8.811}, "cations": {"Er": {"anions_around": 5.625, "median_bond_angstrom": 2.236}, "Si": {"anions_around": 4.0, "median_bond_angstrom": 1.624}}, "largest_force_left_ev_angstrom": 0.062, "structure_from_learned_potential": {"lattice_angstrom": [[12.086, 0.0, 0.0], [0.0, 12.086, 0.0], [0.0, 0.0, 12.086]], "sites_fractional": [["O", 0.9772, 0.8598, 0.8706], ["Si", 0.9724, 0.3407, 0.6517], ["O", 0.943, 0.8763, 0.3011], ["Si", 0.5236, 0.9688, 0.8266], ["Si", 0.1553, 0.9986, 0.3333], ["O", 0.7272, 0.7143, 0.1957], ["O", 0.647, 0.56, 0.6312], ["Si", 0.7177, 0.3862, 0.3006], ["Er", 0.3969, 0.1951, 0.9698], ["O", 0.5274, 0.2084, 0.08], ["O", 0.7498, 0.5338, 0.0652], ["O", 0.9825, 0.8054, 0.4992], ["O", 0.1131, 0.6384, 0.8186], ["O", 0.844, 0.5174, 0.5026], ["Si", 0.3546, 0.0848, 0.2351], ["O", 0.1679, 0.8473, 0.9674], ["O", 0.5588, 0.5819, 0.1732], ["Si", 0.7922, 0.2211, 0.9321], ["O", 0.525, 0.8901, 0.7158], ["O", 0.5258, 0.9017, 0.9374], ["O", 0.6751, 0.1354, 0.2351], ["Si", 0.7429, 0.2795, 0.5405], ["O", 0.2758, 0.9086, 0.7336], ["Si", 0.0898, 0.5696, 0.9251], ["O", 0.0857, 0.0214, 0.2162], ["O", 0.2149, 0.2423, 0.9476], ["Si", 0.6474, 0.6313, 0.2657], ["Er", 0.1789, 0.3901, 0.4429], ["O", 0.9559, 0.5348, 0.9394], ["Si", 0.3292, 0.0248, 0.7118], ["O", 0.0429, 0.2974, 0.1858], ["Er", 0.433, 0.5607, 0.8811], ["Si", 0.3146, 0.8374, 0.2475], ["O", 0.7921, 0.9997, 0.6746], ["O", 0.9975, 0.4079, 0.3665], ["Si", 0.9597, 0.391, 0.2324], ["O", 0.4598, 0.1572, 0.2757], ["O", 0.2082, 0.8763, 0.3211], ["O", 0.6239, 0.059, 0.8095], ["O", 0.3885, 0.7548, 0.3188], ["Si", 0.9562, 0.9135, 0.4312], ["O", 0.2651, 0.4993, 0.5345], ["Si", 0.754, 0.0741, 0.1459], ["O", 0.6551, 0.3348, 0.6248], ["Si", 0.9671, 0.9532, 0.1951], ["O", 0.8434, 0.9746, 0.4689], ["Si", 0.0479, 0.9096, 0.9731], ["Si", 0.2221, 0.7357, 0.0205], ["O", 0.6049, 0.3349, 0.245], ["O", 0.4285, 0.6284, 0.4945], ["O", 0.3691, 0.6016, 0.7095], ["O", 0.7752, 0.1638, 0.0476], ["Si", 0.6209, 0.5574, 0.0551], ["Si", 0.509, 0.9302, 0.5869], ["O", 0.588, 0.6981, 0.3658], ["O", 0.3806, 0.9525, 0.2176], ["O", 0.8183, 0.7468, 0.9747], ["O", 0.8297, 0.3511, 0.235], ["O", 0.8807, 0.0534, 0.1892], ["Si", 0.7476, 0.0211, 0.5501], ["O", 0.6783, 0.281, 0.8912], ["O", 0.051, 0.6008, 0.4361], ["O", 0.9836, 0.6378, 0.6318], ["O", 0.3025, 0.1342, 0.1201], ["O", 0.4132, 0.0258, 0.6029], ["O", 0.7234, 0.1493, 0.5285], ["O", 0.4134, 0.0559, 0.8227], ["O", 0.5726, 0.6525, 0.9715], ["O", 0.2531, 0.0913, 0.3285], ["Si", 0.9664, 0.4996, 0.4666], ["Si", 0.2372, 0.3582, 0.8836], ["Si", 0.8512, 0.8112, 0.8618], ["O", 0.1184, 0.6454, 0.0358], ["O", 0.4633, 0.4398, 0.5921], ["O", 0.9838, 0.8693, 0.0911], ["O", 0.7014, 0.9609, 0.1112], ["O", 0.1527, 0.451, 0.9283], ["O", 0.7605, 0.4768, 0.8482], ["Er", 0.6558, 0.8184, 0.0279], ["Si", 0.3776, 0.5449, 0.585], ["Si", 0.646, 0.4083, 0.8796], ["Si", 0.7539, 0.0282, 0.7983], ["O", 0.1764, 0.7319, 0.5727], ["O", 0.709, 0.5201, 0.3103], ["O", 0.4679, 0.8355, 0.5036], ["O", 0.8866, 0.3186, 0.9396], ["O", 0.5574, 0.4364, 0.7831], ["O", 0.3108, 0.6825, 0.9357], ["O", 0.0574, 0.0402, 0.9829], ["O", 0.6273, 0.9651, 0.5355], ["O", 0.0634, 0.0001, 0.4307], ["O", 0.2128, 0.2571, 0.542], ["O", 0.816, 0.7476, 0.7547], ["Si", 0.189, 0.2402, 0.6703], ["Er", 0.8802, 0.643, 0.1122], ["Er", 0.1185, 0.1701, 0.0858], ["Si", 0.5847, 0.4472, 0.6459], ["O", 0.9708, 0.5111, 0.1806], ["O", 0.9355, 0.4255, 0.7516], ["O", 0.8267, 0.1333, 0.8383], ["O", 0.2742, 0.77, 0.1392], ["O", 0.7692, 0.9213, 0.8778], ["O", 0.5736, 0.4474, 0.9867], ["O", 0.3646, 0.3862, 0.9176], ["Si", 0.4703, 0.7295, 0.422], ["Er", 0.2344, 0.7368, 0.7366], ["O", 0.8647, 0.2898, 0.5953], ["O", 0.2341, 0.3402, 0.7505], ["Er", 0.8195, 0.5945, 0.6691], ["Si", 0.0544, 0.6966, 0.5391], ["Si", 0.5666, 0.2107, 0.2072], ["Si", 0.8878, 0.4368, 0.8778], ["O", 0.0544, 0.2446, 0.6921], ["O", 0.2425, 0.1257, 0.7121], ["O", 0.727, 0.3333, 0.4221], ["O", 0.0358, 0.4199, 0.5617]]}, "structure_after_r2scan": {"lattice_angstrom": [[12.032, 0.018, 0.23], [0.018, 11.793, -0.146], [0.23, -0.146, 12.233]], "sites_fractional": [["O", 0.9763, 0.855, 0.8725], ["Si", 0.9693, 0.3449, 0.6444], ["O", 0.9409, 0.8654, 0.2997], ["Si", 0.5169, 0.9707, 0.8312], ["Si", 0.1427, 0.0035, 0.3276], ["O", 0.7195, 0.7238, 0.186], ["O", 0.6806, 0.5209, 0.6315], ["Si", 0.7149, 0.3954, 0.3098], ["Er", 0.3999, 0.2014, 0.9747], ["O", 0.5228, 0.2218, 0.0862], ["O", 0.7408, 0.5296, 0.0681], ["O", 0.011, 0.7921, 0.4836], ["O", 0.1198, 0.6345, 0.8215], ["O", 0.8693, 0.546, 0.4696], ["Si", 0.3476, 0.0898, 0.2342], ["O", 0.1643, 0.8537, 0.9798], ["O", 0.551, 0.5859, 0.1776], ["Si", 0.7997, 0.2242, 0.9404], ["O", 0.5217, 0.8906, 0.7192], ["O", 0.5177, 0.9013, 0.9387], ["O", 0.6615, 0.1348, 0.2332], ["Si", 0.742, 0.272, 0.5347], ["O", 0.2743, 0.9037, 0.7506], ["Si", 0.0889, 0.5702, 0.9283], ["O", 0.0759, 0.0195, 0.2121], ["O", 0.2202, 0.2372, 0.9495], ["Si", 0.6419, 0.6415, 0.2621], ["Er", 0.1963, 0.3891, 0.4522], ["O", 0.9521, 0.5426, 0.9373], ["Si", 0.3212, 0.0247, 0.7252], ["O", 0.032, 0.2948, 0.1619], ["Er", 0.4351, 0.5626, 0.8821], ["Si", 0.3106, 0.8367, 0.2512], ["O", 0.7867, 0.0173, 0.6741], ["O", 0.0197, 0.4044, 0.3484], ["Si", 0.9597, 0.3922, 0.2251], ["O", 0.4465, 0.17, 0.2782], ["O", 0.1988, 0.8793, 0.3193], ["O", 0.6184, 0.0625, 0.8179], ["O", 0.3773, 0.7547, 0.3283], ["Si", 0.9583, 0.8982, 0.4288], ["O", 0.276, 0.4933, 0.5524], ["Si", 0.7518, 0.0828, 0.1444], ["O", 0.6426, 0.2953, 0.626], ["Si", 0.9563, 0.9487, 0.1978], ["O", 0.839, 0.9359, 0.482], ["Si", 0.0395, 0.9083, 0.9762], ["Si", 0.2217, 0.7389, 0.0242], ["O", 0.602, 0.3425, 0.2567], ["O", 0.4382, 0.6241, 0.4952], ["O", 0.3828, 0.605, 0.7135], ["O", 0.7915, 0.1845, 0.0632], ["Si", 0.6125, 0.5589, 0.0583], ["Si", 0.5039, 0.9345, 0.5945], ["O", 0.5833, 0.7156, 0.3613], ["O", 0.3789, 0.9543, 0.2244], ["O", 0.8108, 0.7401, 0.965], ["O", 0.8301, 0.353, 0.2495], ["O", 0.865, 0.0468, 0.204], ["Si", 0.7497, 0.0162, 0.5487], ["O", 0.682, 0.2781, 0.9031], ["O", 0.0961, 0.5858, 0.4326], ["O", 0.0132, 0.6319, 0.6241], ["O", 0.3027, 0.133, 0.1178], ["O", 0.4063, 0.0299, 0.6161], ["O", 0.7532, 0.1407, 0.4981], ["O", 0.4062, 0.0608, 0.8308], ["O", 0.5681, 0.6556, 0.9763], ["O", 0.2381, 0.1011, 0.322], ["Si", 0.9891, 0.5, 0.4459], ["Si", 0.235, 0.3561, 0.8866], ["Si", 0.8519, 0.8035, 0.8551], ["O", 0.1164, 0.6481, 0.0376], ["O", 0.477, 0.4362, 0.5954], ["O", 0.9688, 0.8656, 0.0899], ["O", 0.7031, 0.9765, 0.0837], ["O", 0.1446, 0.4459, 0.9357], ["O", 0.7566, 0.4793, 0.8546], ["Er", 0.6529, 0.8241, 0.0185], ["Si", 0.3912, 0.5426, 0.5908], ["Si", 0.6454, 0.4058, 0.8847], ["Si", 0.7486, 0.0288, 0.8007], ["O", 0.2042, 0.7344, 0.5699], ["O", 0.7044, 0.5327, 0.3111], ["O", 0.4618, 0.8402, 0.5097], ["O", 0.894, 0.3227, 0.9254], ["O", 0.5606, 0.4251, 0.7864], ["O", 0.3117, 0.6843, 0.9366], ["O", 0.0422, 0.0425, 0.9852], ["O", 0.6222, 0.9754, 0.5432], ["O", 0.0485, 0.0051, 0.4254], ["O", 0.2165, 0.2539, 0.5486], ["O", 0.8322, 0.7391, 0.7442], ["Si", 0.1832, 0.2382, 0.6744], ["Er", 0.87, 0.6435, 0.1044], ["Er", 0.1198, 0.1645, 0.0816], ["Si", 0.5946, 0.4234, 0.6515], ["O", 0.9606, 0.5165, 0.1779], ["O", 0.9337, 0.4397, 0.7419], ["O", 0.8279, 0.1226, 0.8544], ["O", 0.2767, 0.7683, 0.1411], ["O", 0.7603, 0.9098, 0.8629], ["O", 0.5633, 0.4488, 0.9872], ["O", 0.3614, 0.3908, 0.9163], ["Si", 0.464, 0.7336, 0.4247], ["Er", 0.24, 0.7298, 0.7362], ["O", 0.8566, 0.3023, 0.5944], ["O", 0.2276, 0.3391, 0.7555], ["Er", 0.8412, 0.5967, 0.6422], ["Si", 0.0872, 0.6899, 0.5319], ["Si", 0.5588, 0.2198, 0.2111], ["Si", 0.8858, 0.445, 0.8703], ["O", 0.0463, 0.247, 0.689], ["O", 0.2266, 0.1201, 0.7203], ["O", 0.7178, 0.349, 0.4331], ["O", 0.0355, 0.4128, 0.5468]]}, "run_times": ["r²SCAN and HSE06 on the channel's crystal in our DFT code (4 atoms): 11 s on 16 vCPUs (Intel Xeon).", "melt, quench and vibrations of the glass with PET-MAD, 6 runs (116 atoms): 2,197 to 2,399 s each on 4 vCPUs (AMD EPYC).", "r²SCAN relaxation of the glass in our DFT code, 6 runs (116 atoms): 163 to 704 s each on 16 vCPUs (AMD EPYC, Intel Xeon).", "levels of the glass in our DFT code, once with HSE06 and twice with dielectric-dependent PBE0, 6 runs (116 atoms): 194 to 747 s each on 16 vCPUs (AMD EPYC, Intel Xeon).", "melt and quench of the insulator on the channel with PET-MAD, 10 runs (293 atoms): 1,230 to 1,949 s each on 16 vCPUs (AMD EPYC).", "r²SCAN relaxation of the stack in our DFT code, 10 runs (383 atoms): 354 to 1,063 s each on 16 vCPUs (AMD EPYC, Intel Xeon)."]}